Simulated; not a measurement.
{"formula": "Ca3Ge4", "space_group": "P6_3/m", "property": "point defect", "of": {"defect": "P on Ge's site", "site": ["Ge", "2d", "2/3", "1/3", 0.25]}, "method": {"name": "r²SCAN supercell at one k-point, searched from several starting structures in PBEsol, corrected for its size, and set against HSE06's band edges", "program": "VASP 6.6.1, with our DFT code for the band edges and the permittivity, and pydefect 0.10.1 for the correction"}, "notes": ["Only the nearest neighbours are listed, so longer bonds may be left out."], "caution": "Some of these results are doubtful; see the notes after them.", "values": {"host_band_gap_eV": 0.7, "stable_charges": [1, 0], "transition_levels": [{"charges": "+1/0", "above_valence_band_eV": 0.55, "below_conduction_band_eV": 0.15}], "formation_energy_with_fermi_level_at_valence_band_top_eV": {"+1": 0.32, "0": 0.87}, "formation_energy_with_fermi_level_in_mid_gap_eV": 0.67, "growth_for_these_energies": {"favours_the_defect": "most", "chemical_potentials_from_elements_at_0_K_eV": {"P": -1.34, "Ge": -0.17}, "in_equilibrium_with": ["the phases into which the crystal would decompose, in its place", "solid CaGe from the Materials Project", "solid CaGe₂ from the Materials Project", "solid Ca₄P₃ (structure by analogy)"]}, "unpaired_electrons": {"+1": 0, "0": 1}}, "structure": {"cell": {"a": 8.711, "c": 15.166}, "sites": [["Ca", "2a", 0, 0, 0.25], ["Ca", "2b", 0, 0, 0], ["Ca", "2c", "1/3", "2/3", 0.25], ["Ca", "12i", 0.0914, 0.4252, 0.5997], ["Ge", "2d", "2/3", "1/3", 0.25], ["Ge", "4f", "1/3", "2/3", 0.0526], ["Ge", "6h", 0.3697, 0.0563, 0.25], ["Ge", "12i", 0.0897, 0.3462, 0.1049]], "relaxed_in": "r²SCAN", "starting_structure": "a calculated one from the Materials Project"}, "ground_state": {"method": "r²SCAN", "program": "our DFT code", "energy_above_hull_meV_per_atom": 13, "magnetic_order": "none"}, "notes_on_the_results": {"notes": ["Charges from +1 to −1 were calculated, in a supercell of 126 atoms whose images lie 15.1 Å apart. There, at one mean-value k-point, away from Γ, VASP relaxed 13 defect structures with PBEsol, and then, with r²SCAN, the best at each charge that the defect held. A relaxation stops, often at its first step in the second functional, once it is predicted to gain under 4 meV more in the first or 8 meV in the second, and that gain is counted. One that runs out of steps may have up to 50 meV left. The size correction (after Kumagai and Oba) uses a static permittivity of 26 to 30 by axis, from our DFT code's perturbation theory with r²SCAN. That functional gives this crystal a direct gap of only 0.53 eV, so the permittivity is a rough one, from a coarse k-mesh that avoids the points of high symmetry. Of three sites it is on the one that is lowest at a charge of +1, by 0.01 and 0.17 eV in PBEsol. Its other charges were started only there, and on another site its levels may differ. Of the four sites that Ge has, only three were calculated.", "Aligned by the mean electrostatic potential, HSE06's valence-band top lies 0.10 eV below r²SCAN's, and its conduction-band bottom 0.12 eV above r²SCAN's, whose gap is 0.48 eV with the supercell's settings. Unless it is said below, a deep level stays put while those edges move, so its depth changes by that edge's shift.", "At a charge of 0 the electron has a wide orbital made of the band's own states, so that electron's energy is counted from the conduction-band bottom, and moves with it from r²SCAN to HSE06.", "At a charge of +1, it has 3 Ge at 2.49 Å, where Ge had 3 Ge at 2.50 Å. At a charge of 0, with one unpaired electron, it has 3 Ge at 2.48 Å, where Ge had 3 Ge at 2.50 Å.", "These energies put the crystal 13 meV per atom above its competing phases of other formulas, which is within the functional's error, so it is taken as level with them, which narrows the chemical potentials' range or fixes them.", "At a charge of −1 the extra electrons spread widely from each of the search's usual starting structures that settled in PBEsol, whose conduction band lies too low. So four distorted starting structures were relaxed again at a k-point where that band lies 0.17 eV higher. None gave a settled structure with those electrons localised in the gap. A DX centre isn't ruled out.", "These further numbers aren't settled. A state at a charge of −1 isn't counted, since a carrier is too loosely held for this method to be trusted on its energy. If it is counted, then by r²SCAN's own states, at +1, 0 and −1, (0/−1) lies 0.06 eV below the conduction-band bottom. A carrier in a wide orbital is counted from its band edge there, and moves with it from r²SCAN to HSE06. The energy of so spread an electron depends on the cell. At its one k-point, the perfect crystal's lowest empty level lies 0.07 eV above the conduction-band bottom.", "The remaining notes are on the crystal's structure and ground state.", "Learned potentials relaxed some other structures of this formula and put them higher, and DFT didn't calculate them, so one may still be lower.", "In r²SCAN, a gap as narrow as this crystal's is often half the real one, or less."], "on_the_method": {"known_error": "Twenty donors' levels were 0.15 eV from measured ones on average, but the seven deeper than 0.1 eV were 0.4 off and the worst 1.4; formation energies were 0.5 eV off for Schottky and Frenkel pairs, nearly all in halides, and a like calculation of neutral oxygen vacancies was 0.8 eV off."}}, "run_times": {"this_property": ["Our DFT code, r²SCAN single point (42 atoms, 18 k-points): 36 s on 4 vCPUs (Intel Xeon).", "Our DFT code, HSE06 single point with band energies (42 atoms, 2×2×2 k-mesh, bands at 3 k-points): 6.2 min on 32 vCPUs (Intel Xeon).", "Our DFT code, r²SCAN single point with band energies (42 atoms, 32 k-points, bands at 4 k-points): 17 s on 16 vCPUs (AMD EPYC).", "Our DFT code, r²SCAN DFPT permittivity and Born charges with their ground state (42 atoms, 18 k-points): 22 min on 16 vCPUs (AMD EPYC).", "Our DFT code, r²SCAN DFPT Γ-point phonons with their ground state (42 atoms, 18 k-points): 5.1 h on 16 vCPUs (AMD EPYC).", "pydefect, finite-size charge corrections, 12 runs: 2 to 4 s each on 4 vCPUs (AMD EPYC), summing to 35 s.", "Its runs, timed or not, include those on the perfect crystal, and any on an element, but not those behind its hull of competing phases."]}}